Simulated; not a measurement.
{"formula": "Zn5TeSe4", "space_group": "I-4m2", "property": "point defect", "of": {"defect": "Li on Zn's site", "site": ["Zn", "4e", 0, 0, 0.4033]}, "method": {"name": "HSE06 supercell at one k-point, with the atoms held where r²SCAN left them after a search in PBEsol, and corrected for its size", "program": "VASP 6.6.1, with our DFT code for the band gap and the permittivities, and pydefect 0.10.1 for the correction"}, "notes": ["Only the nearest neighbours are listed, so longer bonds may be left out.", "A shallow level's depth isn't the hybrid's own, since the model takes its mass and permittivity from the study in r²SCAN.", "The remaining notes are on the crystal's structure and ground state.", "The gap in r²SCAN is typically 20 to 30% too narrow, by our tests.", "With spin–orbit coupling a gap in r²SCAN is usually too narrow, so it needn't be nearer the real one than the gap without."], "caution": "Some of these results are doubtful; see the notes after them.", "structure": {"cell": {"a": 4.078, "c": 28.681}, "sites": [["Zn", "2a", 0, 0, 0], ["Zn", "4e", 0, 0, 0.1937], ["Zn", "4e", 0, 0, 0.4033], ["Te", "2c", 0, 0.5, 0.25], ["Se", "4f", 0, 0.5, 0.0483], ["Se", "4f", 0, 0.5, 0.6451]], "relaxed_in": "r²SCAN", "starting_structure": "a calculated one from the Materials Project"}, "values": {"host_band_gap_eV": 2.07, "stable_charges": [0, -1], "transition_levels": [{"charges": "0/-1", "above_valence_band_eV": 0.09, "below_conduction_band_eV": 1.98, "kind": "shallow acceptor"}]}, "ground_state": {"method": "r²SCAN", "program": "our DFT code", "energy_above_hull_meV_per_atom": 15, "magnetic_order": "none"}, "notes_on_the_results": {"notes": ["Charges from +1 to −1 were calculated, in a supercell of 90 atoms whose images lie 12.2 Å apart. There, at one mean-value k-point, away from Γ, VASP relaxed eleven defect structures with PBEsol, and then, with r²SCAN, the best at each charge that the defect held. A relaxation stops, often at its first step in the second functional, once it is predicted to gain under 4 meV more in the first or 8 meV in the second, and that gain is counted. One that runs out of steps may have up to 50 meV left. The size correction (after Kumagai and Oba) uses a static permittivity of 9.7 to 9.8 by axis. Of three sites it is on the one that is lowest at a charge of −1, by 0.00 and 0.11 eV in PBEsol. Its other charges were started only there, and on another site its levels may differ.", "VASP then ran HSE06 on two of the defect's structures and on the perfect cell, with the atoms held. Those are the states that were stable in r²SCAN or might become so, and the hybrid hasn't tested any other charge. The valence-band top is the perfect cell's highest level, moved by r²SCAN's step from its k-point to the true top, and the gap of 2.1 eV is HSE06's by our DFT code. These values leave out spin–orbit coupling, which narrows the ground state's gap by 0.21 eV.", "As the Fermi level rises through the gap, the defect's charge goes from 0 to −1. (0/−1) is shallow: no deeper state of its hole was found, and a hydrogen-like model with a calculated band mass of 0.63 free-electron masses binds it by roughly 0.089 eV. No positive state was found to be stable in the gap.", "Counting from the valence-band top, the study from r²SCAN's energies, in the same gap, has (0/−1) shallow, about 0.089 eV from the valence-band top by a hydrogen-like model.", "At a charge of −1, it has 4 Se at 2.50 Å, where Zn had 4 Se at 2.47 Å.", "In HSE06 some of the charge is in a band at a charge of 0, so that state is left out.", "These further numbers aren't settled. A state at a charge of 0 isn't counted, since some of the charge is in a band. If it is counted, then by HSE06's own states, at 0 and −1, (0/−1) lies 0.07 eV above the valence-band top. The energy of so spread a hole depends on the cell. At its one k-point, the perfect crystal's highest filled level lies 0.17 eV below the valence-band top, and the hole gains up to 0.06 eV by exchange with itself."], "on_the_method": {"known_error": "Only two deep acceptors' levels were checked, which were 0.06 and 0.13 eV deeper than measured."}}, "run_times": {"this_property": ["Our DFT code, r²SCAN single point (10 atoms, 49 k-points): 7 s on 4 vCPUs (Intel Xeon 6975P-C).", "Our DFT code, HSE06 single point (10 atoms, 49 k-points): 40 s on 16 vCPUs (Intel Xeon).", "Our DFT code, r²SCAN single point with band energies (10 atoms, 81 k-points, bands at 4 k-points): 9 s on 4 vCPUs (Intel Xeon 6975P-C).", "Our DFT code, r²SCAN DFPT Γ-point phonons, permittivity and Born charges with their ground state (10 atoms, 81 k-points, 392-point k-mesh for the density and further k-points of its own for the field's response): 68 s on 16 vCPUs (AMD EPYC).", "pydefect, finite-size charge corrections, 11 runs: 2 to 3 s each on 4 vCPUs, summing to 28 s.", "Its runs, timed or not, include those on the perfect crystal, and the semilocal search for the defect's structures."]}}